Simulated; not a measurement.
{"formula": "Sc5HfN4", "space_group": "C2/m", "property": "optical response and colour of a metal", "method": {"name": "r²SCAN", "program": "dft", "known_error": "In our tests on 21 metals, its reflectance near 633 nm missed the measured one by 4 percentage points in the median, but by 19 to 28 in copper, TiN and AuAl₂, and in an earlier test by 38 in VN."}, "notes": ["The spectrum is that of independent particles, without local fields or spin–orbit coupling. The free electrons' damping isn't calculated, but taken as 0.1 eV. The transitions between bands are smeared by 0.1 eV, and their lifetimes, which would smooth peaks and dips, are left out.", "A reflectance is a flat surface's at normal incidence, and the colour is that of its mirror reflection in daylight. They and ε are means over polarisations. The film is free-standing and has that mean ε, and the sunlight is AM1.5G. The sphere is far smaller than the wavelength, and a value for a range is a mean over photon energy.", "The lowest plasmon is taken as the first energy at which ε₁ rises through zero with an ε₂ under 2, or under 5 if that zero is sharp. The strongest peak of energy loss can lie far higher. Over 8 eV ε₁ often grazes zero, so the plasmon can be many eV wide, and another zero could have counted. Its energy hasn't been tested against measurement."], "values": {"unscreened_plasma_energy_of_free_electrons_eV": 2.71, "least_unscreened_plasma_energy_over_polarisations_eV": 1.9, "polarisation_of_plasmon_and_onset": "in the direction in which the crystal conducts best", "lowest_plasmon_eV": 13.98, "interband_onset_eV": null, "reflectance_percent": {"450 nm": 27, "550 nm": 46, "633 nm": 50, "650 nm": 51}, "permittivity_at_633_nm": {"ε1": -1.6, "ε2": 11}, "interband_ε2": {"0.5 eV": 49, "0.75 eV": 32, "1 eV": 22, "1.25 eV": 16, "1.5 eV": 14, "2 eV": 11, "3 eV": 5.0, "5 eV": 5.9}, "plasmonic_quality_−ε1/ε2_at_633_nm": 0.15, "colour_CIELAB": {"L*": 73, "a*": -2, "b*": 21, "C*": 21}, "sunlight_absorbed_by_an_opaque_piece_percent": 50, "daylight_through_a_10_nm_film_percent": 45, "width_of_hyperbolic_range_eV": 0.0, "absorption_of_a_small_sphere_in_water_um2_per_um3": {"400 to 700 nm": 29, "700 to 1350 nm": 8.7}, "mean_interband_ε2_from_800_to_2500_nm": 25}, "structure": {"cell": {"a": 13.891, "b": 3.205, "c": 6.457, "beta": 103.43}, "sites": [["Sc", "2a", 0, 0, 0], ["Sc", "4i", 0.3327, 0, 0.6508], ["Sc", "4i", 0.3369, 0, 0.1838], ["Hf", "2c", 0, 0, 0.5], ["N", "4i", 0.1667, 0, 0.5859], ["N", "4i", 0.4998, 0, 0.2518]], "relaxed_in": "r²SCAN", "starting_structure": "a calculated one from the Alexandria database"}, "ground_state": {"method": "r²SCAN", "program": "dft", "energy_above_hull_meV_per_atom": 55, "magnetic_order": "none"}, "notes_on_the_results": {"notes": ["The free electrons' plasma energy is 2.71 eV (3.6 along b, 2.3 at 33° from a and 1.9 at 46° from c). The plasmon is given for light polarised in the direction in which the crystal conducts best. That polarisation's ε₁ first rises through zero at 2.50 eV, but with an ε₂ of 4.1 that is too damped to count as a plasmon. With such a loss a zero counts only if its width is under a fifth of its energy, and this one's width is 1.38 eV. The lowest zero that is sharp, or has little loss, is the plasmon at 13.98 eV.", "Up to 8 eV, the mean ε₂ of the transitions between bands has a local peak of 7.0 at 5.5 eV. For light polarised in the direction in which the crystal conducts best, the ε₂ of the transitions between bands is already over 1 at 0.3 eV, the lowest energy that is looked at, so no onset is given. A clear window, in which it stays under 1 just above the plasmon, is looked for only where the plasmon lies under 5 eV.", "At 633 nm, by axis, ε is −3.7 + 6.3i along b, −3.2 + 12i at 27° from c and 2.0 + 15i at 40° from a. Depending on the polarisation, the reflectance runs from 48 to 51%, a contrast of 3 points.", "Between 0.5 and 5 eV, a small sphere of it in water absorbs with its most prominent peak at 2.55 eV, where its cross-section for each volume is 36 μm² per μm³ and ε is −0.63 + 5.0i for the polarisation that absorbs most. The sphere's plasmon needs ε₁ near −3.5 and a small ε₂.", "From 0.3 eV, the lowest energy that is looked at, to 2.14 eV, ε₁ is negative for one polarisation and positive for another, and that is the widest of several such stretches. But to count as hyperbolic it has to be larger in size than ε₂ in both, and no such range is 0.05 eV wide. Within that stretch it comes nearest at 0.36 eV, where ε is −130 + 109i along b and 38 + 52i nearly perpendicular to the bc plane."]}, "run_times": {"this_property": ["r²SCAN single point with independent-particle optics (10 atoms, 450 k-points, 74 empty bands): 9.9 min on 16 vCPUs (AMD EPYC)."]}}